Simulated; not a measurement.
{"material": "amorphous Co₄₄Fe₂₀Si₁₉B₁₇", "nominal_atomic_percent": {"B": 17.0, "Co": 44.0, "Fe": 20.0, "Si": 19.0}, "how_its_cells_were_made": "The learned potential PET-OMat-S 1.0 cooled 4 melts of about 100 atoms (starting temperature 2600 to 2800 K) at 72 to 77 K/ps, with its pressure corrected to DFT's, to 45% of their starting temperature, and then to 300 K in a few ps. VASP, in r²SCAN at one k-point, with collinear spin from a ferromagnetic start, then relaxed each glass's atoms and volume at 0 K. So fast a quench leaves more disorder than a real glass has, and the composition may really crystallise or unmix.", "cell": "Number 1 of 4. One cell's values scatter about the glass's.", "atoms_in_the_cell": {"B": 17, "Co": 43, "Fe": 20, "Si": 19}, "structure": {"method": "A learned potential's quench, relaxed in r²SCAN by VASP.", "cubic_cell_side_angstrom": 10.022, "positions_angstrom": {"B": [[5.14, 6.05, 1.16], [8.98, 9.56, 6.69], [7.02, 1.51, 8.58], [7.85, 5.27, 7.96], [6.24, 7.45, 4.85], [9.31, 2.59, 3.52], [1.83, 2.01, 5.26], [8.27, 2.86, 6.32], [0.52, 5.46, 9.45], [8.05, 5.08, 2.24], [8.89, 8.06, 7.68], [8.71, 6.61, 3.07], [2.36, 5.7, 9.49], [5.33, 6.54, 9.53], [2.12, 8.99, 6.72], [1.66, 8.74, 4.99], [0.56, 0.16, 1.98]], "Co": [[1.81, 9.19, 0.43], [5.11, 1.88, 4.35], [8.32, 4.86, 9.91], [2.76, 2.87, 3.63], [8.31, 4.78, 6.08], [6.0, 3.93, 6.05], [2.38, 4.95, 4.82], [2.44, 6.94, 6.11], [0.79, 0.47, 6.14], [5.65, 8.4, 0.3], [0.7, 6.94, 3.9], [6.95, 5.67, 4.01], [0.93, 1.74, 9.45], [7.47, 3.03, 4.31], [1.86, 4.88, 7.58], [4.35, 0.74, 0.51], [1.94, 9.14, 3.04], [3.63, 5.28, 2.51], [0.34, 8.0, 6.35], [6.96, 0.91, 0.51], [5.92, 4.99, 8.47], [2.22, 1.43, 1.54], [9.07, 1.43, 7.66], [1.66, 4.08, 0.47], [3.5, 7.02, 0.47], [8.5, 0.7, 2.66], [6.81, 1.51, 6.5], [9.57, 6.2, 7.85], [3.9, 6.54, 8.07], [4.86, 8.99, 4.4], [1.69, 7.39, 8.49], [7.3, 6.71, 1.49], [3.41, 2.77, 6.1], [9.78, 3.81, 8.14], [7.46, 3.32, 8.02], [9.88, 5.77, 1.51], [0.8, 1.29, 3.69], [4.11, 8.59, 6.7], [8.24, 3.18, 1.87], [9.32, 4.72, 3.79], [9.64, 8.3, 2.09], [9.43, 0.22, 0.31], [4.61, 6.28, 5.04]], "Fe": [[0.17, 3.16, 5.47], [5.84, 9.87, 2.38], [6.39, 6.29, 6.59], [6.94, 8.91, 6.15], [7.81, 9.49, 8.6], [4.11, 4.66, 9.91], [9.64, 7.6, 9.84], [5.45, 0.26, 8.42], [7.48, 7.0, 9.07], [5.29, 7.24, 2.79], [8.45, 7.06, 5.29], [2.92, 0.36, 5.14], [9.58, 9.18, 4.34], [7.42, 8.33, 3.45], [6.04, 4.48, 2.03], [2.89, 0.66, 7.89], [0.52, 9.53, 8.31], [8.83, 1.21, 5.21], [6.04, 3.04, 0.08], [4.96, 2.63, 8.0]], "Si": [[0.43, 5.62, 5.85], [1.4, 4.72, 2.74], [4.76, 0.74, 6.3], [4.04, 4.8, 6.77], [6.85, 0.45, 4.39], [0.27, 2.39, 1.62], [3.1, 2.44, 9.52], [6.31, 2.11, 2.38], [8.66, 2.44, 9.76], [4.64, 4.12, 4.23], [3.63, 8.83, 9.08], [3.98, 3.1, 1.66], [3.0, 7.21, 3.83], [7.72, 8.9, 1.04], [5.79, 8.05, 8.05], [1.6, 7.17, 1.61], [3.69, 0.8, 3.04], [1.45, 2.44, 7.38], [3.8, 8.85, 1.72]]}}, "density": {"method": "The volume that VASP's r²SCAN gave after the learned potential's quench.", "known_error": "Against 31 measured amorphous metals it was 3% high on average, and its root-mean-square error in a change was 9%.", "g_per_cm3": 7.21}}